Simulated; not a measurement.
{"formula": "TiPd", "space_group": "P4/mmm", "property": "orbital make-up of the electronic states", "method": {"name": "r²SCAN, with Löwdin's projections of the states", "program": "our DFT code", "known_error": "In our tests on 61 crystals, our DFT code and VASP agreed within 0.05 eV on a centre and 1 point on a share nine times in ten, but another choice of orbitals often changes a share by 10 to 60% of itself, and typically moves a centre by 0.1 eV, or by 0.3 for an early metal's d and 0.7 for a metal's p."}, "notes": ["Our DFT code projects the states on free atoms' orbitals, made orthogonal by Löwdin's method, and our own script averages over energy, so counts and shares are approximate.", "A shell's centre is the mean energy of the middle 80% of its filled states, over all its element's atoms, and its marks are the means around their 10% and 90% points. Its count includes its share of the bonds, so a formally empty shell has one too.", "Energies are from the Fermi level, and states are counted down to −12 eV, or −17 for Ti 3d. A shell may have gaps between its marks, so its centre is a mean and needn't be a level. Weight in a distant band can pull a mark far out, and the centre too.", "Densities of states are of both spins, and are converged to about 5%, except beside narrow peaks and in dips. Those at the Fermi level are averaged over about 0.1 eV, so beside a steep edge they take in its tail.", "The rest of the states lies in shells that aren't named, such as most elements' outer s, or in no orbital, as between the atoms. Most metals' empty p shells aren't projected on, so their neighbours' counts and shares take in part of that weight.", "The remaining notes are on the crystal's structure and ground state.", "r²SCAN can give a metal moments that are too large, or that the real one lacks, and can choose the wrong order."], "values": {"filled_shells": {"Ti 3d": {"electrons_per_atom": 2.8, "centre_eV": -1.8, "lower_mark_eV": -4.7, "upper_mark_eV": -0.2}, "Pd 4d": {"electrons_per_atom": 9.2, "centre_eV": -3.85, "lower_mark_eV": -5.1, "upper_mark_eV": -2.3}}, "states_at_the_fermi_level_per_eV_per_atom": 0.82, "mean_states_per_eV_per_atom_in_ranges_from_the_fermi_level": {"−1.5 to 0 eV": 0.81, "−0.3 to 0 eV": 0.87, "0 to 0.3 eV": 0.81, "0 to 1.5 eV": 1.08}, "shares_at_the_fermi_level_percent": {"Ti 3d": 72, "Pd 4d": 15, "the rest": 13}, "states_at_the_fermi_level_per_eV_per_atom_of_its_element": {"Ti 3d": 1.17, "Pd 4d": 0.25}}, "structure": {"cell": {"a": 2.832, "c": 3.85}, "sites": [["Ti", "1a", 0, 0, 0], ["Pd", "1d", 0.5, 0.5, 0.5]], "relaxed_in": "r²SCAN", "starting_structure": "a calculated one from the Alexandria database"}, "ground_state": {"method": "r²SCAN", "program": "our DFT code", "energy_above_hull_meV_per_atom": 9, "magnetic_order": "antiferromagnetic"}, "notes_on_the_results": {"notes": ["Within 1.5 eV of the Fermi level the density of states, per eV and atom and averaged over about 0.1 eV, is highest (1.49) at +1.05 eV. Within 1.5 eV of the Fermi level it is lowest (0.54) at the lower end of that range.", "The remaining notes are on the crystal's structure and ground state.", "Another structure of this formula, one built by analogy in space group P31m, lies 9 meV per atom below the crystal."]}, "run_times": {"this_property": ["Our DFT code, r²SCAN single point with density of states (4 atoms, 845 k-points, 4,761-point k-mesh for the density of states, spin-polarised): 30 s on 4 vCPUs (Intel Xeon)."]}}